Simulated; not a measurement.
{"formula": "SrAg2SiSeS3", "space_group": "P1", "property": "infrared spectrum", "method": {"name": "r²SCAN, from the harmonic vibrations at Γ and the Born charges", "program": "dft", "known_error": "In our tests of r²SCAN on 200 measured infrared and Raman lines of 41 crystals, half of the frequencies were within 1.6% and nine in ten within 7%, soft ones worst, but no intensity was compared with a measurement."}, "notes": ["By symmetry, the optical modes are 21A, seen in both Raman and infrared spectra.", "Only a few kinds of bond are examined in naming a mode's motion, so it may also stretch others.", "The lines are at their harmonic, transverse frequencies. Stability away from Γ wasn't calculated. Intensities are areas, averaged over directions and for a mole of the formula as it's written. A relative one has the largest as 100. Only the main shares of the kinetic energy are given.", "The remaining notes are on the crystal's structure and ground state.", "r²SCAN puts Cu's and Ag's filled d levels too high, so such a compound's gap is typically 0.6 to 1.1 eV too narrow, and can close."], "caution": "Some of these results are doubtful; see the notes after them.", "values": {"infrared_active_lines": 21, "strongest_line_cm-1": 501, "its_intensity_km_per_mol": 568, "total_intensity_km_per_mol": 2426, "highest_polar_longitudinal_frequency_cm-1": 536, "lines": [{"frequency_cm-1": 48, "symmetry": "A", "relative_intensity": 1, "raman_active": true, "kinetic_energy": "Ag 51%, Se 22%, Sr 22%"}, {"frequency_cm-1": 51, "symmetry": "A", "relative_intensity": 0, "raman_active": true, "kinetic_energy": "Ag 97%"}, {"frequency_cm-1": 53, "symmetry": "A", "relative_intensity": 2, "raman_active": true, "kinetic_energy": "Ag 59%, Sr 19%"}, {"frequency_cm-1": 55, "symmetry": "A", "relative_intensity": 1, "raman_active": true, "kinetic_energy": "Sr 52%, Ag 29%"}, {"frequency_cm-1": 65, "symmetry": "A", "relative_intensity": 4, "raman_active": true, "kinetic_energy": "Ag 69%, Sr 16%"}, {"frequency_cm-1": 84, "symmetry": "A", "relative_intensity": 31, "raman_active": true, "kinetic_energy": "Sr 37%, Ag 32%"}, {"frequency_cm-1": 98, "symmetry": "A", "relative_intensity": 5, "raman_active": true, "kinetic_energy": "Ag 59%, Sr 17%"}, {"frequency_cm-1": 111, "symmetry": "A", "relative_intensity": 22, "raman_active": true, "kinetic_energy": "S 56%, Sr 17%"}, {"frequency_cm-1": 126, "symmetry": "A", "relative_intensity": 28, "raman_active": true, "kinetic_energy": "Sr 61%, Se 28%"}, {"frequency_cm-1": 149, "symmetry": "A", "relative_intensity": 6, "raman_active": true, "kinetic_energy": "S 54%, Se 22%"}, {"frequency_cm-1": 161, "symmetry": "A", "relative_intensity": 1, "raman_active": true, "kinetic_energy": "S 65%, Se 26%"}, {"frequency_cm-1": 176, "symmetry": "A", "relative_intensity": 3, "raman_active": true, "kinetic_energy": "Se 41%, S 29%, Ag 27%"}, {"frequency_cm-1": 191, "symmetry": "A", "relative_intensity": 0, "raman_active": true, "kinetic_energy": "S 62%, Se 17%"}, {"frequency_cm-1": 222, "symmetry": "A", "relative_intensity": 3, "raman_active": true, "kinetic_energy": "S 86%"}, {"frequency_cm-1": 236, "symmetry": "A", "relative_intensity": 10, "raman_active": true, "kinetic_energy": "S 80%"}, {"frequency_cm-1": 268, "symmetry": "A", "relative_intensity": 19, "raman_active": true, "kinetic_energy": "S 81%"}, {"frequency_cm-1": 281, "symmetry": "A", "relative_intensity": 11, "raman_active": true, "kinetic_energy": "S 82%"}, {"frequency_cm-1": 338, "symmetry": "A", "relative_intensity": 12, "raman_active": true, "kinetic_energy": "S 57%, Si 27%, Se 16%"}, {"frequency_cm-1": 448, "symmetry": "A", "relative_intensity": 70, "raman_active": true, "kinetic_energy": "Si 56%, S 41%", "motion": "stretches Si–S"}, {"frequency_cm-1": 501, "symmetry": "A", "relative_intensity": 100, "raman_active": true, "kinetic_energy": "Si 62%, S 38%", "motion": "stretches Si–S"}, {"frequency_cm-1": 512, "symmetry": "A", "relative_intensity": 95, "raman_active": true, "kinetic_energy": "Si 61%, S 39%", "motion": "stretches Si–S"}]}, "structure": {"cell": {"a": 6.167, "b": 6.19, "c": 6.189, "alpha": 111.87, "beta": 102.84, "gamma": 112.93}, "sites": [["Ag", "1a", 0, 0, 0], ["Ag", "1a", 0.4114, -0.0004, 0.3831], ["Sr", "1a", 0.2029, 0.5058, 0.6864], ["Si", "1a", 0.688, 0.4887, 0.1705], ["Se", "1a", 0.0402, 0.8768, 0.5289], ["S", "1a", 0.352, 0.493, 0.2], ["S", "1a", 0.6769, 0.1353, 0.1571], ["S", "1a", 0.7204, 0.4972, 0.838]], "relaxed_in": "r²SCAN", "starting_structure": "a calculated one from the Open Quantum Materials Database"}, "ground_state": {"method": "r²SCAN", "program": "dft", "energy_above_hull_meV_per_atom": 16, "magnetic_order": "none"}, "notes_on_the_results": {"notes": ["The second strongest line, at 512 cm⁻¹, is 95% as strong as the strongest, so a small error could make them change places.", "The Born charges, as means over directions and each element's atoms, are 1.08 for Ag, 2.70 for Sr, 2.82 for Si, −1.78 for Se and −1.97 for S. A line's dipole needn't follow from the mean Born charges, since their principal values run from 0.55 to 1.48 for Ag, from −2.37 to −1.29 for Se and from −2.77 to −1.35 for S."]}, "run_times": {"this_property": ["r²SCAN DFPT Γ-point phonons, permittivity and Born charges with their ground state (8 atoms, 5×5×5 k-mesh, further k-points of its own for the field's response): 3.2 min on 16 vCPUs (Intel Xeon)."]}}